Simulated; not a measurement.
{"formula": "AgS2O7", "space_group": "P-1", "property": "band gap and magnetic moments under pressure", "method": {"name": "r²SCAN, from cells of slightly less and more volume with the shape and atoms relaxed, at 0 K", "program": "dft", "known_error": "In our tests of r²SCAN on nine mostly stiff crystals without moments, the gap's dE/d ln V was on average 1.0 eV from the measured one and its dE/dP 7 meV per GPa, though a soft crystal's error per GPa can be many times that, and those tests say nothing of a magnet's slopes."}, "notes": ["The remaining notes are on the crystal's structure and ground state.", "r²SCAN can choose the wrong magnetic order, or give one to a crystal that really has none."], "caution": "The crystal's structure or ground state is in some doubt; see the notes after the results.", "structure": {"cell": {"a": 5.218, "b": 6.884, "c": 8.715, "alpha": 90.74, "beta": 94.06, "gamma": 102.46}, "sites": [["Ag", "1a", 0, 0, 0], ["Ag", "1h", 0.5, 0.5, 0.5], ["S", "2i", 0.0433, 0.6344, 0.2548], ["S", "2i", 0.3224, 0.7462, 0.7933], ["O", "2i", 0.086, 0.2981, 0.6223], ["O", "2i", 0.1303, 0.8726, 0.8017], ["O", "2i", 0.1375, 0.779, 0.1398], ["O", "2i", 0.1796, 0.5267, 0.8507], ["O", "2i", 0.2483, 0.5256, 0.2978], ["O", "2i", 0.3626, 0.7233, 0.6301], ["O", "2i", 0.451, 0.2048, 0.1009]], "relaxed_in": "r²SCAN", "starting_structure": "a guess, made by putting other elements into another crystal's structure, and relaxing or resizing it with learned potentials"}, "values": {"gap_slope_with_pressure_meV_per_GPa": 40.8, "gap_slope_with_log_volume_eV": -1.1, "least_direct_gap_slope_with_log_volume_eV": -1.09, "log_moment_slope_with_log_volume": -0.45, "hydrostatic_bulk_modulus_GPa": 27.0}, "ground_state": {"method": "r²SCAN", "program": "dft", "energy_above_hull_meV_per_atom": 0, "band_gap_eV": 0.61, "magnetic_order": "ferrimagnetic"}, "notes_on_the_results": {"notes": ["With 2% less and more volume (steps of 0.02 in ln V), and the shape and atoms relaxed, in the same magnetic order, the pressure changes by +0.56 and −0.52 GPa, which is a bulk modulus of 27.0 GPa. Each 1% of volume changes a by 0.07%, b by 0.54% and c by 0.30%, and the angles too.", "The r²SCAN gap changes by +24 meV when squeezed and by −20 meV when stretched, so dE/d ln V is −1.10 eV and dE/dP is 40.8 meV per GPa.", "The gap stays direct, so the least direct gap has nearly the same slope.", "The integral of the spin density's size, which is 0.08 μB per atom, changes by +0.88% when squeezed and by −0.94% when stretched, so d ln m/d ln V is −0.45.", "The remaining notes are on the crystal's structure and ground state.", "Its opposed Ag moments are equal, as in an antiferromagnet, and it counts as ferrimagnetic only because no symmetry relates their sites.", "Without a U, the gap in r²SCAN of a compound with moments on an open d shell can be several times too narrow."]}, "run_times": {"this_property": ["r²SCAN relaxation in a fixed cell, 11 runs (20 atoms, 140 k-points, spin-polarised): from 49 s (3 steps) to 2.0 min (8 steps) on 16 vCPUs, summing to 16 min.", "r²SCAN single point with band energies, 3 runs (20 atoms, 140 k-points, spin-polarised): from 30 s (bands at 88 k-points) to 37 s (bands at 89 k-points) on 16 vCPUs (AMD EPYC), summing to 98 s.", "Together these used 4.7 vCPU-hours."]}}